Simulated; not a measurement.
{"formula": "Mg3Au4In", "space_group": "P4/mmm", "property": "plasma frequency and Fermi velocity", "method": {"name": "r²SCAN", "program": "The DFT code and BoltzTraP2 26.3.1", "known_error": "In our tests on 28 metals, its plasma frequencies missed the measured ones by 13% in the median and were mostly too high, most of all in the magnets Fe and FeSn, at 1.7 and 2.6 times the measured."}, "notes": ["BoltzTraP2 interpolated the bands from 356 irreducible k-points. The sums over the Fermi surface are at 300 K, without spin–orbit coupling. The plasma frequency is Drude's, unscreened. All electrons are taken to have one mean free path λ, which isn't calculated. Correlations that make electrons heavier are left out."], "structure": {"cell": {"a": 4.657, "c": 6.664}, "sites": [["Mg", "1a", 0, 0, 0], ["Mg", "1b", 0, 0, 0.5], ["Mg", "1c", 0.5, 0.5, 0], ["Au", "4i", 0, 0.5, 0.2393], ["In", "1d", 0.5, 0.5, 0.5]], "relaxed_in": "r²SCAN", "starting_structure": "a calculated one from the Alexandria database"}, "values": {"plasma_frequency_eV": 7.69, "rms_fermi_velocity_1e5_m_per_s": 12.9, "resistivity_times_mean_free_path_1e-16_ohm_m2": 11.0, "lowest_plasma_frequency_eV": 7.64, "highest_plasma_frequency_eV": 7.72, "resistivity_times_mean_free_path_along_best_axis_1e-16_ohm_m2": 10.9, "resistivity_times_mean_free_path_along_worst_axis_1e-16_ohm_m2": 11.0}, "ground_state": {"method": "r²SCAN", "program": "dft", "energy_above_hull_meV_per_atom": 15, "magnetic_order": "none"}, "notes_on_the_results": {"notes": ["The plasma frequency is 7.72 eV in the ab plane and 7.64 along c, with a root mean square of 7.69. On their own k-mesh, these sums have 0.24 states per eV and atom at the Fermi level.", "The resistivity times λ is 10.9 × 10⁻¹⁶ Ω m² in the ab plane and 11.0 along c, with a harmonic mean of 11.0."]}, "run_times": {"this_property": ["r²SCAN single point with band energies, 2 runs (8 atoms, 294 k-points): 16 s (bands at 60 k-points) and 18 s (bands at 144 k-points) on 4 vCPUs (AMD EPYC).", "r²SCAN single point with band energies, 3 runs (8 atoms, 294 k-points): from 9 s (bands at 356 k-points) to 12 s (bands at 320 k-points) on 16 vCPUs (AMD EPYC), summing to 30 s.", "BoltzTraP2, band interpolation and Boltzmann transport, 3 runs (8 atoms): from 13 s (8 bands, 356 irreducible k-points) to 17 s (6 bands, 144 irreducible k-points) on 4 vCPUs (AMD EPYC), summing to 44 s.", "Together these used 13 vCPU-minutes."]}}